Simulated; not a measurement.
{"material": "amorphous Al₆₁Mg₃₁Si₈ oxide", "nominal_atomic_percent": {"Al": 25.58, "Mg": 13.0, "O": 58.07, "Si": 3.35}, "how_its_cells_were_made": "The learned potential PET-MAD-S 1.6 cooled 6 melts of about 101 atoms (starting temperature 2900 to 3700 K) at 63 to 82 K/ps, with its pressure corrected to DFT's, to 45% of their starting temperature, and then to 300 K in a few ps. VASP, in r²SCAN+rVV10 without spin, then relaxed each glass's atoms and volume at 0 K. Springs kept the hot anions from pairing. So fast a quench leaves more disorder than a real glass has, and the composition may really crystallise or unmix.", "cell": "Number 6 of 6. One cell's values scatter about the glass's.", "atoms_in_the_cell": {"Al": 26, "Mg": 13, "O": 58, "Si": 3}, "structure": {"method": "A learned potential's quench, last relaxed in r²SCAN+rVV10 by our DFT code.", "cubic_cell_side_angstrom": 10.344, "positions_angstrom": {"Al": [[2.27, 8.86, 7.45], [9.51, 8.7, 3.7], [1.12, 7.94, 1.33], [3.85, 8.51, 2.62], [9.36, 0.16, 1.79], [1.56, 1.62, 6.15], [4.83, 8.74, 5.29], [0.66, 3.41, 8.15], [4.85, 5.68, 3.71], [2.91, 5.56, 9.18], [2.95, 1.21, 8.93], [3.68, 1.1, 4.08], [2.26, 5.33, 2.94], [5.03, 5.66, 0.5], [9.91, 8.99, 9.32], [6.15, 4.57, 5.79], [6.6, 7.54, 2.63], [7.08, 9.05, 0.27], [10.18, 9.47, 6.32], [1.14, 2.33, 2.94], [8.68, 6.8, 10.33], [9.25, 1.34, 4.86], [5.97, 0.89, 9.14], [0.67, 1.55, 0.16], [7.84, 3.68, 3.53], [0.27, 4.7, 5.33]], "Mg": [[5.19, 3.55, 8.41], [4.44, 6.7, 7.36], [0.23, 4.35, 0.49], [3.13, 4.11, 5.91], [9.55, 5.96, 2.77], [0.51, 6.61, 8.3], [6.16, 1.69, 5.41], [7.48, 7.2, 5.43], [3.51, 3.0, 1.53], [2.07, 7.44, 4.79], [6.0, 0.61, 2.19], [8.58, 1.86, 8.21], [3.96, 8.61, 9.92]], "O": [[1.05, 6.57, 2.39], [8.84, 6.02, 8.75], [9.96, 5.87, 6.53], [1.2, 4.88, 9.07], [4.57, 1.74, 8.61], [10.13, 2.76, 9.62], [2.38, 1.81, 0.13], [7.7, 0.01, 1.29], [5.57, 6.15, 2.09], [5.99, 8.06, 6.99], [3.4, 4.9, 0.45], [5.32, 1.48, 3.73], [1.64, 1.87, 7.96], [0.54, 1.95, 4.55], [1.58, 10.14, 6.3], [1.29, 3.93, 2.19], [4.64, 5.46, 5.57], [7.43, 7.52, 1.04], [2.68, 1.6, 2.77], [1.72, 5.44, 4.7], [7.62, 3.2, 1.85], [0.17, 7.56, 10.2], [5.51, 8.93, 2.11], [5.33, 2.13, 1.02], [8.34, 8.85, 6.24], [3.75, 4.38, 3.15], [7.18, 2.15, 9.63], [8.25, 8.54, 9.37], [7.88, 2.34, 4.66], [6.53, 4.72, 4.08], [2.77, 8.55, 1.21], [9.12, 3.65, 7.5], [3.72, 9.58, 4.05], [5.82, 7.52, 4.33], [6.02, 3.14, 6.69], [9.54, 0.84, 6.53], [9.36, 4.52, 4.06], [5.62, 9.72, 9.92], [0.35, 8.62, 7.81], [3.18, 2.02, 5.52], [4.65, 6.78, 9.55], [1.14, 3.6, 6.41], [2.97, 9.8, 8.74], [7.36, 5.58, 6.59], [9.14, 5.48, 1.01], [8.99, 0.03, 3.7], [6.08, 4.37, 10.17], [8.3, 7.41, 3.55], [3.42, 6.95, 3.39], [10.15, 0.08, 10.21], [0.29, 8.34, 4.95], [3.76, 4.74, 7.87], [7.13, 0.32, 7.88], [5.97, 10.09, 5.7], [10.26, 8.97, 2.12], [2.42, 7.14, 8.33], [10.34, 1.62, 1.82], [3.41, 8.1, 6.21]], "Si": [[6.92, 9.4, 6.86], [8.72, 5.21, 7.39], [6.63, 3.02, 0.6]]}}, "density": {"method": "The volume that VASP's r²SCAN+rVV10 gave after the learned potential's quench.", "known_error": "It was 4% from the measured density (root mean square) in 45 oxide glasses and dense films.", "g_per_cm3": 3.05}, "thermal_conductivity": {"method": "Calculated by the harmonic theory of Allen and Feldman, in r²SCAN+rVV10 without spin, by our plane-wave PAW DFT code. That relaxed the cell's atoms again at its volume, to 0.003 eV/Å, and found its force constants by perturbation theory, at 500 eV and Γ. They were interpolated to 4×4×4 wavevectors, with the long-ranged forces of the Born charges. A mode's diffusivity sums its couplings to the others by the heat flux, and we gave that sum's delta function a Gaussian's standard deviation of 1.4 meV, which is four spacings of the lower half of the modes. The modes have Bose–Einstein statistics, and the structure is frozen at every temperature. Anharmonicity, the long free paths of sound waves, any electrons' heat and a film's interfaces are left out.", "known_error": "It usually reads low, and it failed its check on films. For about 55 bulk oxide glasses at room temperature, it gave a median 0.8 of the measured value, and 0.65 to 1.1 for eight in ten. About a quarter of those were measured as diffusivities, which we multiplied by our own heat capacities. For 19 oxide and nitride films the median was 0.8 too, but that range was 0.5 to 1.6, and it predicted the changes between one laboratory's films no better than assuming none. In–Zn and In–Ga–Zn oxides read 0.45 to 0.75, and no oxide of Hf or Zr could be checked. Other temperatures are nearly unchecked, and the cold values can be much lower still, as Si₃N₄'s was at 100 K.", "at_300_k_w_per_m_k": 1.45, "along_x_y_and_z_at_300_k_w_per_m_k": [1.41, 1.44, 1.51], "by_temperature_w_per_m_k": {"100 K": 0.603, "150 K": 0.928, "200 K": 1.16, "250 K": 1.33, "300 K": 1.45, "400 K": 1.6, "500 K": 1.69, "600 K": 1.75}}, "dielectric_response": {"method": "Perturbation theory in r²SCAN+rVV10 by our DFT code, on a shifted 2×2×2 mesh, with the ions' part from the harmonic modes at Γ. One soft mode can dominate that part in a cell.", "known_error": "These weren't themselves checked against measurements. In 356 oxide cells both constants were a median 2% above those of a method in VASP, whose static constant erred by about 25% against measured oxides. That one was 1.6 to 1.8 times too high for five of nine films with much La or Zr, and only 0.4 to 0.6 of the four highest measured constants, those of Nb₂O₅, SrTa₂O₆, LaLuO₃ and a bismuth borate.", "electronic_dielectric_constant": 2.77, "static_dielectric_constant": 8.46, "mean_born_charges_e": {"Al": 2.66, "Mg": 2.04, "O": -1.81, "Si": 3.05}}, "run_times": ["r²SCAN+rVV10 relaxation, perturbation theory with a field and Allen–Feldman sums in our DFT code (100 atoms): 363 s on 16 vCPUs (AMD EPYC)."]}